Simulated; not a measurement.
{"formula": "Ca3Y3MnSe8", "space_group": "R-3m", "property": "orbital make-up of the electronic states", "method": {"name": "r²SCAN+rVV10, with Löwdin's projections of the states", "program": "our DFT code", "known_error": "In our tests on 61 crystals, our DFT code and VASP agreed within 0.05 eV on a centre and 1 point on a share nine times in ten, but another choice of orbitals often changes a share by 10 to 60% of itself, and typically moves a centre by 0.1 eV, or by 0.3 for an early metal's d and 0.7 for a metal's p."}, "notes": ["Our DFT code projects the states on free atoms' orbitals, made orthogonal by Löwdin's method, and our own script averages over energy, so counts and shares are approximate.", "A shell's centre is the mean energy of the middle 80% of its filled states, over all its element's atoms, and its marks are the means around their 10% and 90% points. Its count includes its share of the bonds, so a formally empty shell has one too.", "Energies are from the Fermi level, and states are counted down to −12 eV, or −17 for Y 4d and Se 4p. A shell may have gaps between its marks, so its centre is a mean and needn't be a level. Weight in a distant band can pull a mark far out, and the centre too.", "Densities of states are of both spins, and are converged to about 5%, except beside narrow peaks and in dips. Those at the Fermi level are averaged over about 0.1 eV, so beside a steep edge they take in its tail.", "The rest of the states lies in shells that aren't named, such as most elements' outer s, or in no orbital, as between the atoms. Most metals' empty p shells aren't projected on, so their neighbours' counts and shares take in part of that weight.", "The empty d shell of Ca is projected on for the shares, and not for the counts.", "The d shells of Ca and Y are wide enough to take in part of the neighbours' states, so their weight in the filled states and at the Fermi level can be too high.", "These states are calculated without spin–orbit coupling, which would split Se 4p.", "The remaining notes are on the crystal's structure and ground state.", "Without a U, r²SCAN+rVV10 can turn an insulating sulfide or selenide with moments into a metal, as r²SCAN did GaV₄S₈ in our tests, though most such metals had no gap in HSE06 either.", "r²SCAN+rVV10 can give a metal moments that are too large, or that the real one lacks, and can choose the wrong order."], "caution": "The crystal's structure or ground state is in some doubt; see the notes after the results.", "values": {"filled_shells": {"Y 4d": {"electrons_per_atom": 1.9, "centre_eV": null, "lower_mark_eV": null, "upper_mark_eV": -1.1}, "Mn 3d": {"electrons_per_atom": 5.3, "centre_eV": -4.05, "lower_mark_eV": -4.9, "upper_mark_eV": -2.3}, "Se 4p": {"electrons_per_atom": 5.0, "centre_eV": -4.08, "lower_mark_eV": -5.5, "upper_mark_eV": -2.7}}, "states_at_the_fermi_level_per_eV_per_atom": 0.2, "mean_states_per_eV_per_atom_in_ranges_from_the_fermi_level": {"−1.5 to 0 eV": 0.089, "−0.3 to 0 eV": 0.18, "0 to 0.3 eV": 0.23, "0 to 1.5 eV": 0.37}, "shares_at_the_fermi_level_percent": {"Y 4d": 61, "Ca 3d": 25, "Se 4p": 6, "Mn 3d": 2, "the rest": 6}, "states_at_the_fermi_level_per_eV_per_atom_of_its_element": {"Ca 3d": 0.25, "Y 4d": 0.62, "Mn 3d": 0.055, "Se 4p": 0.025}}, "structure": {"cell": {"a": 8.115, "c": 20.236}, "sites": [["Ca", "9d", 0.5, 0, 0.5], ["Y", "9e", 0.5, 0, 0], ["Mn", "3a", 0, 0, 0], ["Se", "6c", 0, 0, 0.2515], ["Se", "18h", 0.1628, 0.8372, 0.0785]], "relaxed_in": "r²SCAN+rVV10", "starting_structure": "a calculated one from the Alexandria database"}, "ground_state": {"method": "r²SCAN+rVV10", "program": "our DFT code", "energy_above_hull_meV_per_atom": 55, "magnetic_order": "antiferromagnetic", "kind_of_order_is_decided_in_this_method": false}, "notes_on_the_results": {"notes": ["Part of Y 4d lies far down, among the s bands, which pull its lower mark down to −12.3 eV, and can pull its centre too, which comes out at −4.76 eV, so neither is given as a value.", "Within 1.5 eV of the Fermi level the density of states, per eV and atom and averaged over about 0.1 eV, is highest (0.73) at +1.45 eV. Unaveraged, it is under 0.002, as in a gap or a very light band, from about −1.28 to −0.53 eV.", "The remaining notes are on the crystal's structure and ground state.", "The magnetic order is undecided, since the lowest states are too close to rank with confidence. The spins lie 8.1 Å or more apart and hardly couple, so they would be paramagnetic at all but the lowest temperatures.", "The ground state's Fermi level lies about 0.5 eV above a gap of about 0.8 eV, with 2 electrons between them for every 30 atoms."]}, "run_times": {"this_property": ["Our DFT code, r²SCAN+rVV10 single point with density of states, 2 runs (30 atoms, 5×5×5 k-mesh, 10×10×10 k-mesh for the density of states, spin-polarised): 5.0 to 6.9 min each on 16 vCPUs (Intel Xeon).", "Of these, the runs added for the analysis of the shells (methods run: r²SCAN+rVV10) used 81 vCPU-minutes.", "Of these, the runs added for the analysis of the Fermi level (methods run: r²SCAN+rVV10) used 1.8 vCPU-hours.", "A calculation may also rest on runs that weren't added for it."]}}